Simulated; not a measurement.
{"formula": "Y3CrS6", "space_group": "Pnnm", "property": "band gap", "method": {"name": "HSE06, without phonons or spin–orbit coupling", "program": "dft", "known_error": "In our tests on 44 magnetic insulators of 3d metals, HSE06 missed the measured gap, mostly an edge of absorption, by 0.7 eV on average, and was usually too wide."}, "notes": ["The least direct gap is taken within one spin.", "HSE06 can open a false gap in a magnetic chalcogenide, pnictide or intermetallic compound of V, Cr, Fe, Co or Ni that is really a metal, or make a real gap far too wide: in one of our tests three times the measured one.", "The remaining notes are on the crystal's structure and ground state.", "r²SCAN can choose the wrong magnetic order, or give one to a crystal that really has none."], "caution": "The crystal's structure or ground state is in some doubt; see the notes after the results.", "values": {"band_gap_eV": 1.23, "gap_type": "between opposite spins", "valence_top_at": "Γ", "conduction_bottom_at": "Γ", "least_direct_gap_eV": 1.3, "least_direct_gap_at": "Γ"}, "structure": {"cell": {"a": 13.318, "b": 15.973, "c": 3.769}, "sites": [["Y", "4g", 0.2436, 0.099, 0], ["Y", "4g", 0.3178, 0.8527, 0], ["Y", "4g", 0.4514, 0.2792, 0], ["Cr", "2a", 0, 0, 0], ["Cr", "2c", 0, 0.5, 0], ["S", "4g", 0.1044, 0.2472, 0], ["S", "4g", 0.1194, 0.8917, 0], ["S", "4g", 0.1802, 0.4803, 0], ["S", "4g", 0.1879, 0.7104, 0], ["S", "4g", 0.4171, 0.5748, 0], ["S", "4g", 0.4792, 0.0975, 0]], "relaxed_in": "r²SCAN", "starting_structure": "a calculated one from the Materials Project"}, "ground_state": {"method": "r²SCAN", "program": "dft", "energy_above_hull_meV_per_atom": 6, "band_gap_eV": 0.78, "magnetic_order": "ferromagnetic", "kind_of_order_is_decided_in_this_method": false}, "notes_on_the_results": {"notes": ["The valence top is in the majority spin, and the conduction bottom in the other.", "The remaining notes are on the crystal's structure and ground state.", "The magnetic order is undecided, since the lowest states are too close to rank with confidence.", "The gap depends on the order: in r²SCAN and on the same k-points, another state, with opposed spins and no net moment, has a gap that is 0.09 eV wider."]}, "run_times": {"this_property": ["HSE06 single point with band energies, 2 runs (40 atoms, 10 k-points, bands at 3 k-points, spin-polarised): 59 to 80 s each on 32 vCPUs (AMD EPYC).", "PBEsol+U single point, 6 runs (40 atoms, 4 k-points, spin-polarised): 23 to 36 s each on 4 vCPUs (AMD EPYC), summing to 3.0 min.", "PBEsol+U search for the lowest filling of the orbitals (40 atoms, 4 k-points, spin-polarised, light settings): 87 s on 4 vCPUs (AMD EPYC).", "Together these used 92 vCPU-minutes."]}}